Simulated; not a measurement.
{"what": "Modifying a surface, as before an etch: added F, on bare Au(111)", "coverage": "24 F atoms in the cell, which is 27.5 per nm², or 2 for each (1×1) cell of the unreconstructed face", "series": "The coverage changes, through 1, 3, 4, 6, 9, 12, 18 and 24 in the cell.", "method": "Plane-wave PAW DFT in our DFT code, with a smooth cutoff centred on 570 eV, a shifted 4×4 mesh, a dipole correction, and Gaussian smearing of 0.2 eV, extrapolated to zero. Slabs and gases were relaxed in r²SCAN+rVV10. RPBE and rev-vdW-DF2 are single points on the r²SCAN+rVV10 structures and lattice, and of those only rev-vdW-DF2 has dispersion. The cell keeps the untreated lattice, so a modified layer can be strained. Energies have no zero-point, thermal or spin–orbit terms, and none is a barrier. Each slab's energy had a search for lower electronic states, spin-polarised ones included. Each gas is the lowest of a few shapes, in each functional's own lowest spin, which needn't be the measured ground state.", "starting_surface": "Au₆₀, over 87.4 Å². The slab was cut from the bulk crystal, with 5 atomic layers. The lowest 2 are held at the bulk's places. It lacks any reconstruction that needs a larger cell or another number of atoms, which the real clean face can have.", "search": "Basin hopping with short anneals, on the learned potentials PET-MAD-XS and PET-MAD-S (1.6), which have no spin, tried 17,953 structures, with the added atoms on the surface, in its bonds and beneath it. From the lowest, 400 more were tried on another learned potential. The lowest structures on like materials were also tried here, first on a learned potential. The surface's own atoms could move, but none was added or lost. A structure didn't count if a molecule had come off, if two like added atoms had bonded, if one lay among the held atoms, or if it stood over 6 Å above the starting top. DFT calculated 20 of them and relaxed 9, with PET-MAD-S choosing the optimiser's steps. DFT ranked them without spin, apart from the few that had a search for lower states. The lowest in this cell needn't be the real surface's form, nor one that it can reach.", "known_errors": "This kind's check against measurements passed for structures, and missed for energies and levels. In r²SCAN+rVV10, 25 bond lengths of adatoms on metals, Si and Ge were off by a mean 1.3% (0.03 Å), and the commonest site was right in all 30 layers, though for I on Ni(100) the lowest structure was a rebuilt one, and not the measured overlayer. It overbound H, O, Cl and I on metals by a mean 12% of the bond to the free atom (0.41 eV in 14 cases, against a mark of 8%), and by 28% in the four with a halogen. On those 14, rev-vdW-DF2 erred by 12% and RPBE by 5%. They take the lowest calculated coverage, which can be below the measured one. In r²SCAN+rVV10, eight changes of a work function, ionisation energy or electron affinity were off by a mean 38% (0.51 eV, against a mark of 25%), and 11 of 12 measured signs were right. The largest error was 87% (2.6 eV), for O on diamond, where the search found a rebuilt layer that the real surface needn't have. Against nine measured enthalpies of reactions among main-group gases, the bare electronic energies were off by a mean 2% (0.16 eV) in r²SCAN+rVV10, 8% in RPBE, 5% in rev-vdW-DF2 and 2% in HSE06. Against four of tungsten's fluorides, which also lack spin–orbit coupling, r²SCAN+rVV10 overbound by a mean 7% (0.9 eV). Removal energies haven't been checked against measurements, and aren't etch rates. They can jump by several eV between coverages, with how well the hole heals. Of about 1,600 whose remaining atoms another calculation also reached, a fifth were over 10% lower with the rest in its lowest known form. RPBE's removal energies can be far below the others'. In one test each on Si, TiN and HfO₂, relaxing the slabs in RPBE at its own volume raised them by 1, 5 and 19% (up to 0.65 eV), which closed under a fifth of that difference. A second search, twice as hard and from another seed, ended over 0.05 eV a cell above or below the first in 3 of 78 plain overlayers, and in 33 of 76 rebuilt layers. Those 33 differed by a median 3% of the mean reaction energy (0.04 eV), and four by over 10%. On the same structures and one k-point, VASP differed from our DFT code by a mean 0.7% in both 173 reaction energies (0.01 eV) and 100 removal energies (0.03 eV). Lower structures can still have been missed. A rebuilt layer's shift of levels depends on the structure that its search ended in, which all the methods share. In 76 such layers a second search moved it by a mean 22% (0.24 eV) in r²SCAN+rVV10, and by up to 2 eV, with a change of sign. It moved 78 plain overlayers' shifts by a mean 4%, and seven of those by 0.05 to 0.5 eV.", "lowest_structure_in_r²SCAN+rVV10": "Back bonds broken in the cell: 52. Added atoms that lie beneath a neighbour: 12. Atoms other than H, N, O, S and halogens that lie over 1.2 Å from the starting places that they best match: 8 Au (up to 3.9 Å; 6 lifted by over 1.5 Å, and at most 3.9). With so many moved, another matching of the atoms could give far fewer broken and new bonds. New bonds among the surface's own atoms: 4 Au–Au.", "reaction_energies_eV (negative is downhill)": [{"reaction": "1/2 F₂(g) → F(surface)", "mean_from_the_starting_surface": {"r²SCAN+rVV10": -1.69, "RPBE": -1.29, "rev-vdW-DF2": -1.51}, "methods_on_its_sign": "they agree", "mean_from_18_to_24_in_the_cell": {"r²SCAN+rVV10": -1.64, "RPBE": -1.21, "rev-vdW-DF2": -1.46}}, {"reaction": "F(g) → F(surface)", "mean_from_the_starting_surface": {"r²SCAN+rVV10": -2.55, "RPBE": -2.27, "rev-vdW-DF2": -2.69}, "methods_on_its_sign": "they agree"}, {"reaction": "HF(g) → F(surface) + 1/2 H₂(g)", "mean_from_the_starting_surface": {"r²SCAN+rVV10": 1.12, "RPBE": 1.41, "rev-vdW-DF2": 1.2}, "methods_on_its_sign": "they agree"}], "taking_off_an_atom": {"about": "The energy to take one atom of the surface into the gas, alone or with ligands from within 5 Å. PET-MAD-S ranked up to 12 unlike atoms that have enough within that reach, mostly with only their own and the nearest others, and DFT relaxed what the easiest of those left behind. That had no further search, so each value is an upper bound on its reaction's energy in this cell. A lone atom was taken from a modified site. Bonds and moves are net changes, since a like atom can drop into the hole. Only these products were tried.", "from_this_surface": [{"leaves_as": "AuF₃(g)", "its_unpaired_electrons_in_r²SCAN+rVV10": 0, "energy_eV": {"r²SCAN+rVV10": 2.96, "RPBE": 1.01, "rev-vdW-DF2": 2.4}, "methods_on_the_sign": "they agree", "bonds_cut": {"Au–F": 4}, "net_bonds_gained_by_the_rest": {"Au–F": 2, "Au–Au": -1}, "its_ligands": "It had 3 of its 3 ligands, but by the net change it left 1 of those behind, and took 1 from other atoms.", "atoms_tried": 4, "largest_move_of_the_rest_Å": 2.6}, {"leaves_as": "AuF(g)", "its_unpaired_electrons_in_r²SCAN+rVV10": 0, "energy_eV": {"r²SCAN+rVV10": 3.62, "RPBE": 1.97, "rev-vdW-DF2": 3.1}, "methods_on_the_sign": "they agree", "bonds_cut": {"Au–F": 3}, "net_bonds_gained_by_the_rest": {"Au–F": 4, "Au–Au": -2}, "its_ligands": "It had 1 of its 1 ligand already.", "atoms_tried": 3, "largest_move_of_the_rest_Å": 1.26}], "from_the_starting_surface": [{"leaves_as": "Au(g)", "its_unpaired_electrons_in_r²SCAN+rVV10": 1, "energy_eV": {"r²SCAN+rVV10": 4.62, "RPBE": 3.02, "rev-vdW-DF2": 4.09}, "methods_on_the_sign": "they agree", "bonds_cut": {"Au–Au": 9}, "atoms_tried": 1, "largest_move_of_the_rest_Å": 0.1}]}, "the_modified_layer": {"about": "All in r²SCAN+rVV10, as means over each group. For the surface's own atoms, two numbers are the values before and after the modification. Bonds are judged by distance. A back bond joins two of the starting surface's atoms, other than H and terminal groups, and counts as broken once it's 25% longer or another atom has gone into it. ICOHP (more negative for a stronger covalent bond, and not a bond energy) and the bond order ICOBI come from our DFT code's own, still provisional projection, and compare only between bonds of the same elements. Bader's charges are left out where their basins are in doubt. Löwdin's depend on the projection, and show only trends.", "added_atoms": [{"atoms": "6 F, bonded to 2 Au", "height_over_those_Å": 0.93, "Bader_charge_e": -0.58, "Löwdin_charge_e": -0.53, "F–Au": {"length_Å": 2.124, "range_Å": [1.99, 2.39], "ICOHP_eV": -2.04, "ICOBI": 0.27}}, {"atoms": "6 F, bonded to 1 Au", "height_over_those_Å": 1.23, "Bader_charge_e": -0.53, "Löwdin_charge_e": -0.5, "F–Au": {"length_Å": 1.901, "ICOHP_eV": -3.69, "ICOBI": 0.52}}, {"atoms": "6 F, bonded to 1 Au, with at least one of those over 0.6 Å above it", "height_over_those_Å": -1.3, "Bader_charge_e": -0.59, "Löwdin_charge_e": -0.55, "F–Au": {"length_Å": 1.942, "ICOHP_eV": -3.17, "ICOBI": 0.42}}, {"atoms": "6 F, bonded to 2 Au, with at least one of those over 0.6 Å above it", "height_over_those_Å": 0.45, "Bader_charge_e": -0.55, "Löwdin_charge_e": -0.5, "F–Au": {"length_Å": 2.078, "range_Å": [1.93, 2.34], "ICOHP_eV": -2.23, "ICOBI": 0.29}}], "lowest_and_highest_added_atom_over_the_starting_top_Å": [-0.27, 5.22], "mean_distance_to_the_nearest_like_added_atom_Å": {"F": 2.7}, "the_surface's_atoms": [{"atoms": "4 Au, bonded to 1 F of the added atoms", "rise_Å": -0.16, "Bader_charge_e": [0.0, 0.26], "change_of_Löwdin_charge_e": 0.21, "back_bonds_an_atom": {"before": 10.5, "kept": 7.5, "broken": 3.0}, "kept_back_bonds": {"to": "Au", "length_Å": [2.903, 2.889], "ICOHP_eV": [-0.65, -0.75], "ICOBI": [0.093, 0.122]}}, {"atoms": "4 Au, bonded to 2 F of the added atoms", "rise_Å": -0.02, "Bader_charge_e": [-0.04, 0.6], "change_of_Löwdin_charge_e": 0.53, "back_bonds_an_atom": {"before": 9.0, "kept": 3.5, "broken": 5.5, "new": {"Au": 1.5}}, "kept_back_bonds": {"to": "Au", "length_Å": [2.915, 2.93], "ICOHP_eV": [-0.6, -0.74], "ICOBI": [0.091, 0.131]}}, {"atoms": "6 lifted Au, bonded to 4 F of the added atoms", "rise_Å": 3.01, "Bader_charge_e": [-0.03, 1.54], "change_of_Löwdin_charge_e": 1.42, "back_bonds_an_atom": {"before": 9.0, "kept": 0.0, "broken": 9.0}}], "broken_back_bonds_in_the_cell": 52}, "levels_eV": {"work_function_before_and_after": {"r²SCAN+rVV10": [5.27, 7.51], "RPBE": [4.99, 7.26], "rev-vdW-DF2": [5.44, 7.64]}, "its_change": {"r²SCAN+rVV10": 2.24, "RPBE": 2.26, "rev-vdW-DF2": 2.2}}, "other_structures": {"others_that_r²SCAN+rVV10_relaxed_to_within_0.01_to_0.2_eV_a_cell": 0, "some_with_other_sites_or_bonds (which needn't be the next lowest)": [{"r²SCAN+rVV10_energy_above_this_one_eV_a_cell": 0.21, "added_atoms": "7 F bonded to 2 Au; 6 F bonded to 1 Au; 6 F bonded to 1 Au, with at least one of those over 0.6 Å above it; 5 F bonded to 2 Au, with at least one of those over 0.6 Å above it. Broken bonds of the surface's own: 50. New ones: 4."}]}, "structure": {"about": "Relaxed in r²SCAN+rVV10, in Cartesian Å, and without its 36 deepest atoms.", "cell": [[10.044, 0.0, 0.0], [-5.022, 8.698, 0.0], [0.0, 0.0, 29.0]], "added": ["F 2.76 8.14 16.70", "F 5.27 3.79 16.70", "F 5.35 1.03 16.10", "F 2.84 5.38 16.10", "F 0.40 6.90 15.89", "F 2.91 2.55 15.89", "F 9.32 0.07 14.64", "F 6.80 4.42 14.64", "F -3.24 7.63 14.55", "F -0.73 3.28 14.55", "F 4.43 6.02 13.96", "F 6.94 1.67 13.96", "F 1.75 5.41 13.59", "F 4.26 1.07 13.59", "F -0.64 6.99 13.45", "F 1.87 2.64 13.45", "F 4.61 3.43 12.34", "F 2.10 7.78 12.34", "F -0.18 1.19 12.11", "F -2.69 5.54 12.11", "F -0.30 4.33 12.04", "F -2.81 8.68 12.04", "F 4.92 7.23 11.20", "F 7.43 2.88 11.20"], "others": ["Au 3.56 7.07 15.35", "Au 6.08 2.72 15.35", "Au -0.17 8.32 14.76", "Au 2.34 3.97 14.76", "Au 0.79 0.02 13.33", "Au -1.72 4.37 13.33", "Au 4.74 5.29 11.64", "Au 7.26 0.94 11.64", "Au 1.86 5.68 11.27", "Au 4.37 1.33 11.27", "Au -0.71 7.19 11.20", "Au 1.81 2.84 11.20", "Au 8.40 0.02 9.17", "Au 5.89 4.37 9.17", "Au 0.84 1.39 9.11", "Au -1.67 5.74 9.11", "Au 0.83 4.33 9.08", "Au -1.68 8.68 9.08", "Au 0.93 7.25 9.06", "Au 3.44 2.90 9.06", "Au -1.60 2.90 9.04", "Au -4.11 7.24 9.04", "Au 5.93 1.43 9.04", "Au 3.42 5.78 9.04"]}, "run_times": ["r²SCAN+rVV10 relaxation of the starting surface in our DFT code, with other functionals' single points (60 atoms): 2,122 s on 16 vCPUs (Intel Xeon).", "r²SCAN+rVV10 relaxations of a gas in our DFT code, with other functionals' single points, 7 runs (1 to 4 atoms): 29 to 3,376 s each on 8 vCPUs (AMD EPYC, AMD EPYC 9755).", "relaxations with the treatment undone, on the learned potential PET-MAD-S (1.6): 23 s on 32 vCPUs (AMD EPYC).", "r²SCAN+rVV10 relaxations of the surfaces that products leave behind, in our DFT code, with other functionals' single points, 2 runs (59 to 82 atoms): 1,053 to 2,686 s each on 32 vCPUs (AMD EPYC).", "basin hopping on the learned potentials PET-MAD-XS and PET-MAD-S (1.6), 2 runs (84 atoms): 1,682 to 1,910 s each on 16 vCPUs (AMD EPYC, Intel Xeon).", "random changes to structures, with no calculation, 2 runs: 4 to 6 s each on 4 vCPUs (AMD EPYC).", "relaxations with a learned potential, and not DFT, 3 runs (84 atoms): 3 to 28 s each on one shared H100.", "r²SCAN+rVV10 relaxations of a coverage's candidates in our DFT code, with other functionals' single points (84 atoms): 7,026 s on 32 vCPUs (Intel Xeon)."]}